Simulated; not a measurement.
{"formula": "Ni5Pt2Sb", "space_group": "Fmmm", "property": "orbital make-up of the electronic states", "method": {"name": "r²SCAN, with Löwdin's projections of the states", "program": "our DFT code", "known_error": "In our tests on 61 crystals, our DFT code and VASP agreed within 0.05 eV on a centre and 1 point on a share nine times in ten, but another choice of orbitals often changes a share by 10 to 60% of itself, and typically moves a centre by 0.1 eV, or by 0.3 for an early metal's d and 0.7 for a metal's p."}, "notes": ["Our DFT code projects the states on free atoms' orbitals, made orthogonal by Löwdin's method, and our own script averages over energy, so counts and shares are approximate.", "A shell's centre is the mean energy of the middle 80% of its filled states, over all its element's atoms, and its marks are the means around their 10% and 90% points. Its count includes its share of the bonds, so a formally empty shell has one too.", "Energies are from the Fermi level, and states are counted down to −12 eV, or −17 for Sb 5s and Sb 5p. A shell may have gaps between its marks, so its centre is a mean and needn't be a level. Weight in a distant band can pull a mark far out, and the centre too.", "Densities of states are of both spins, and are converged to about 5%, except beside narrow peaks and in dips. Those at the Fermi level are averaged over about 0.1 eV, so beside a steep edge they take in its tail.", "The rest of the states lies in shells that aren't named, such as most elements' outer s, or in no orbital, as between the atoms. Most metals' empty p shells aren't projected on, so their neighbours' counts and shares take in part of that weight.", "These states are calculated without spin–orbit coupling, which would split Pt 5d and Sb 5p.", "The remaining notes are on the crystal's structure and ground state.", "r²SCAN can give a metal moments that are too large, or that the real one lacks, and can choose the wrong order."], "caution": "The crystal's structure or ground state is in some doubt; see the notes after the results.", "values": {"filled_shells": {"Ni 3d": {"electrons_per_atom": 8.9, "centre_eV": -1.94, "lower_mark_eV": -4.0, "upper_mark_eV": -0.6}, "Pt 5d": {"electrons_per_atom": 9.0, "centre_eV": -3.76, "lower_mark_eV": -5.9, "upper_mark_eV": -0.9}, "Sb 5s": {"electrons_per_atom": 1.6, "centre_eV": -11.13, "lower_mark_eV": -12.3, "upper_mark_eV": -4.6}, "Sb 5p": {"electrons_per_atom": 3.6, "centre_eV": -5.45, "lower_mark_eV": -7.7, "upper_mark_eV": -2.1}}, "states_at_the_fermi_level_per_eV_per_atom": 1.16, "mean_states_per_eV_per_atom_in_ranges_from_the_fermi_level": {"−1.5 to 0 eV": 1.76, "−0.3 to 0 eV": 1.0, "0 to 0.3 eV": 0.96, "0 to 1.5 eV": 0.53}, "shares_at_the_fermi_level_percent": {"Ni 3d": 74, "Pt 5d": 17, "Sb 5p": 3, "Sb 5s": 1, "the rest": 5}, "states_at_the_fermi_level_per_eV_per_atom_of_its_element": {"Ni 3d": 1.38, "Pt 5d": 0.79, "Sb 5s": 0.072, "Sb 5p": 0.23}}, "structure": {"cell": {"a": 5.296, "b": 7.236, "c": 10.776}, "sites": [["Ni", "4a", 0, 0, 0], ["Ni", "16j", 0.25, 0.25, 0.1219], ["Pt", "8i", 0, 0, 0.2415], ["Sb", "4b", 0, 0, 0.5]], "relaxed_in": "r²SCAN", "starting_structure": "a calculated one from the Alexandria database"}, "ground_state": {"method": "r²SCAN", "program": "our DFT code", "energy_above_hull_meV_per_atom": 79, "magnetic_order": "ferromagnetic", "kind_of_order_is_decided_in_this_method": false}, "notes_on_the_results": {"notes": ["Within 1.5 eV of the Fermi level the density of states, per eV and atom and averaged over about 0.1 eV, is highest (2.47) at −1.35 eV. Within 1.5 eV of the Fermi level it is lowest (0.31) at the upper end of that range.", "The remaining notes are on the crystal's structure and ground state.", "The magnetic order is undecided, since the lowest states are too close to rank with confidence."]}, "run_times": {"this_property": ["Our DFT code, r²SCAN single point with density of states (8 atoms, 9×9×9 k-mesh, 17×17×17 k-mesh for the density of states, spin-polarised): 97 s on 16 vCPUs (AMD EPYC)."]}}